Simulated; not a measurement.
{"formula": "Y3AuO6", "space_group": "P-1", "property": "Seebeck coefficient against doping and temperature", "of": {"carriers": "holes"}, "method": {"name": "Boltzmann equation at a constant relaxation time, on HSE06's bands with spin–orbit coupling, as our own script fitted them to its levels and r²SCAN's", "program": "The DFT code and BoltzTraP2 26.3.1", "known_error": "In our only tests with gaps over 1 eV in r²SCAN, on three oxides and TiCoSb, whose gaps reach 2.2 eV, it fell short of all 14 measured coefficients, typically by a third."}, "notes": ["BoltzTraP2 interpolated the bands from 436 k-points that symmetry leaves distinct, and misses further points near the edges by about 1 meV.", "Each mass is that of one parabolic band with as many holes and the same conductivity or Seebeck coefficient.", "The values without an axis are for grains of all orientations side by side. In so low a symmetry the axes are the conductivity's principal ones, which are found anew at each doping and temperature.", "While one sign of carrier conducts, the coefficient depends on how the relaxation time changes with energy, and not on its length. The second set of values has scattering in proportion to the density of states, which in doped crystals missed measurements by more, nearly always falling short, and sometimes had the wrong sign.", "Doping only moves the Fermi level in the static crystal's bands, which is crude at 10²¹ per cm³. Phonon drag and polarons are left out, and whether the crystal can be so doped or so heated isn't calculated.", "The remaining notes are on the crystal's structure and ground state.", "In our tests on compounds of Rh, Ir, Pd, Pt or Au with oxygen or a halogen, the gap in r²SCAN was typically 30 to 50% narrower than HSE06's, which may itself be too wide."], "caution": "Some of these results are doubtful; see the notes after them.", "values": {"net_doping_per_cm3": [1e+18, 1e+19, 1e+20, 1e+21], "seebeck_coefficient_microvolt_per_K": {"300 K": [642, 446, 261, 119], "600 K": [763, 565, 369, 184], "900 K": [812, 614, 416, 222]}, "seebeck_coefficient_with_scattering_by_density_of_states_microvolt_per_K": {"300 K": [530, 334, 150, 42], "600 K": [661, 463, 268, 100], "900 K": [732, 534, 337, 151]}, "seebeck_coefficient_by_axis_microvolt_per_K": {"best conducting": {"300 K": [650, 453, 269, 128], "600 K": [780, 582, 386, 203], "900 K": [826, 628, 430, 235]}, "second": {"300 K": [652, 455, 270, 124], "600 K": [758, 560, 363, 172], "900 K": [800, 601, 403, 207]}, "third": {"300 K": [608, 410, 222, 67], "600 K": [716, 518, 322, 144], "900 K": [790, 592, 395, 210]}}, "conductivity_over_relaxation_time_1e18_per_ohm_m_s": {"300 K": [0.011, 0.11, 1.1, 8.7], "600 K": [0.0077, 0.077, 0.76, 6.7], "900 K": [0.0056, 0.056, 0.56, 5.1]}, "conductivity_over_relaxation_time_by_axis_1e18_per_ohm_m_s": {"best conducting": {"300 K": [0.015, 0.15, 1.4, 12], "600 K": [0.011, 0.11, 1.1, 10], "900 K": [0.0087, 0.087, 0.86, 8.1]}, "second": {"300 K": [0.013, 0.13, 1.2, 11], "600 K": [0.009, 0.09, 0.89, 7.8], "900 K": [0.0063, 0.063, 0.62, 5.6]}, "third": {"300 K": [0.0065, 0.064, 0.59, 3.2], "600 K": [0.0031, 0.03, 0.29, 2.1], "900 K": [0.0019, 0.019, 0.18, 1.6]}}, "fermi_level_below_the_valence_band_top_eV": {"300 K": [-0.12, -0.06, 0.0, 0.09], "600 K": [-0.32, -0.2, -0.08, 0.05], "900 K": [-0.55, -0.38, -0.2, -0.01]}, "conductivity_mass_in_electron_masses": {"300 K": [2.5, 2.5, 2.6, 3.2], "600 K": [3.6, 3.6, 3.7, 4.2], "900 K": [5.0, 5.0, 5.1, 5.5]}, "seebeck_mass_in_electron_masses": {"300 K": [3.2, 3.2, 3.4, 4.5], "600 K": [4.0, 4.0, 4.1, 4.2], "900 K": [3.9, 3.9, 3.9, 3.9]}, "highest_power_factor_over_relaxation_time_1e10_W_per_m_K2_s": {"300 K": 12, "600 K": 23, "900 K": 25}, "doping_at_that_power_factor_per_cm3": {"300 K": 9e+20, "600 K": 1e+21, "900 K": 1e+21}, "seebeck_coefficient_at_that_power_factor_microvolt_per_K": {"300 K": 125, "600 K": 184, "900 K": 222}, "gap_of_these_bands_eV": 3.62}, "structure": {"cell": {"a": 3.579, "b": 5.53, "c": 7.017, "alpha": 90.02, "beta": 102.73, "gamma": 91.22}, "sites": [["Y", "1a", 0, 0, 0], ["Y", "2i", 0.3888, 0.4694, 0.7357], ["Au", "1b", 0, 0, 0.5], ["O", "2i", 0.1274, 0.7985, 0.2879], ["O", "2i", 0.1641, 0.3135, 0.3931], ["O", "2i", 0.478, 0.7439, 0.9716]], "relaxed_in": "r²SCAN", "starting_structure": "a guess, made by putting other elements into another crystal's structure, and relaxing or resizing it with learned potentials"}, "ground_state": {"method": "r²SCAN", "program": "dft", "energy_above_hull_meV_per_atom": 0, "magnetic_order": "none"}, "notes_on_the_results": {"notes": ["The bands are r²SCAN's, corrected by a fit to HSE06's own levels at 56 k-points. Near the edges the fit misses a point that is left out of it by about 4 meV, on average.", "The bands have a gap of 3.62 eV, against a gap of 2.32 eV in r²SCAN with spin–orbit coupling.", "Within 0.3 eV of their top, the valence bands have maxima at the zone-boundary point k = (−0.5, 0.5, 0.5) (one valley), at the zone-boundary point k = (0, 0.5, −0.5) (one valley, 0.05 eV lower) and at a point near k = (0.18, 0.01, 0.4) (2 valleys, 0.18 eV lower). Here k is in the reciprocal axes of the conventional cell. Valleys with a barrier of under 15 meV between them count as one.", "The highest power factor is sought among the dopings of 10¹⁷ to 10²¹ per cm³ that give the coefficient the carriers' own sign, and leave the Fermi level within 0.5 eV of the gap. At 600 and 900 K it is still rising at one of those limits."]}, "run_times": {"this_property": ["r²SCAN+SOC single point with band energies, 5 runs (10 atoms, 72 k-points): from 11 s (bands at 20 k-points) to 31 s (bands at 166 k-points) on 16 vCPUs (AMD EPYC), summing to 99 s.", "Gaussian-process model of a hybrid's correction to the bands, 3 runs: 2 s each on 4 vCPUs (Intel Xeon), summing to 6 s.", "HSE06+SOC single point with band energies, 2 runs (10 atoms, 36 k-points, light settings): 59 s (bands at 16 k-points) and 70 s (bands at 20 k-points) on 16 vCPUs (AMD EPYC).", "BoltzTraP2, band interpolation and Boltzmann transport (10 atoms, 8 bands, 436 irreducible k-points): 5 s on 4 vCPUs (Intel Xeon).", "BoltzTraP2, band interpolation and search for valleys (10 atoms, 8 bands, 436 irreducible k-points): 2 s on 4 vCPUs (Intel Xeon).", "Together these used 62 vCPU-minutes."]}}